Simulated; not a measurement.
{"material": "amorphous Mg₁O₀.₈₆N₀.₁ on SiGe", "family": "amorphous insulators on silicon, germanium and other cubic channels", "design": {"channel": "SiGe", "host": "Mg", "guest": null, "share": 0.2, "nitrogen": 0.1}, "what": "one periodic stack of amorphous Mg₁O₀.₈₆N₀.₁ and SiGe(001), with two interfaces", "formula": "Mg81Ge44N10O82Si44", "method": "A stack is periodic, with two abrupt interfaces on SiGe(001), and has no native oxide, interlayer, hydrogen or fixed charge. The insulator has just enough extra anions to take the electrons of the faces' cut bonds. The channel is an unstrained, ordered cell of eight atoms, and not a random alloy. The insulator was melted and quenched between the faces by the learned potential PET-MAD, with every mass set to 25 u, under restraints that keep the channel whole, its back bonds free of anions, the anions apart and the film unpolarised. Then r²SCAN relaxed it for up to about eight steps at one k-point, with the channel's inner planes held, and lined up the two sides by the potentials at their atoms. The insulator's edges are medians over 6 cells of the glass alone, which PET-MAD quenched and r²SCAN relaxed. They are from PBE0 with 1/ε∞ of exact exchange, in one snapshot of PET-MAD's zero-point and 300 K vibrations. The channel's edges are HSE06's at r²SCAN's lattice, with the valence edge raised as spin–orbit coupling raises r²SCAN's. The code is our DFT code, but for the channel's lattice and spin–orbit shift and the glass's ε∞, which are VASP's.", "check_against_measurements": {"summary": "This method failed its check, against internal photoemission from one group on 12 channels and photoemission from seven groups on silicon. Between channels, a change in the insulator's conduction edge over the channel's valence edge was 0.68 eV off (root mean square), where 0.5 was allowed and predicting no change gives 0.70. A change of insulator was 0.69 eV off for electrons, against 0.64, and 0.87 for holes, against 0.92. Without silica, both were about twice as far off as predicting no change. Against internal photoemission, the conduction edges of insulators other than silica lay 0.5 eV too low on silicon, on average, and 0.5 eV too high on germanium. Barriers for holes were 0.7 eV too high on average, and Al₂O₃'s and HfO₂'s on silicon 0.9 to 2.3 eV too high. Nine of the alloy channels weren't compared, SiGe among them. The channel's gap, which the barrier for electrons subtracts, is unchecked, as are the density, the permittivity and the bonds.", "properties": {}}, "caveats": ["The potential feels no long-range field, and it sets where the ions near the interface end up, and so the interface's dipole. Melting eight pairs again in r²SCAN moved their mean barriers by up to 0.7 eV, and the standard errors leave that out.", "A stack has a gap if r²SCAN gives it over 0.3 eV at its one k-point. The others are averaged in, and the mean is unsound if they are the majority.", "By our own rule, a cell is partly crystallised if its cations' strongest Bragg peak is over half a perfect crystal's. Glassy ones have 0.15 to 0.4 of it, and some lie between.", "The hybrid's gaps of these glasses can miss those of real films by about 2 eV either way. Silica's is 9.9 eV against a measured 8.9 (Afanas'ev and Stesmans, 2000)."], "this_stack": {"electron_barrier_ev": 1.304, "hole_barrier_ev": 2.0, "r2scan_gap_at_one_k_point_ev": 0.92}, "mean_of_all_stacks": {"electron_barrier_ev": 1.463, "hole_barrier_ev": 1.841, "percent_with_a_gap": 70.0}, "partly_crystallised": false, "strongest_bragg_peak_of_the_cations": 0.175, "mean_atom_of_the_channel_faces": {"bonds_to_insulator_anions": 2.0, "bonds_to_insulator_cations": 0.312, "bonds_along_the_face": 0.0, "share_with_under_four_bonds": 0.0}, "largest_force_left_ev_angstrom": 0.132, "quench_ps": 14.4, "structure_from_learned_potential": {"lattice_angstrom": [[11.106, 0.0, 0.0], [0.0, 11.106, 0.0], [0.0, 0.0, 32.198]], "sites_fractional": [["Si", 0.001, 0.9855, 0.431], ["Ge", 0.2748, 0.2685, 0.4295], ["Si", 0.0256, 0.528, 0.4351], ["Ge", 0.2392, 0.7335, 0.4303], ["Si", 0.5276, 0.02, 0.4368], ["Ge", 0.7274, 0.2369, 0.4352], ["Si", 0.4924, 0.4709, 0.4343], ["Ge", 0.7781, 0.7749, 0.4263], ["Si", 0.1206, 0.3769, 0.3904], ["Ge", 0.3854, 0.1179, 0.3905], ["Si", 0.1289, 0.8779, 0.3868], ["Ge", 0.3941, 0.6208, 0.3908], ["Si", 0.6228, 0.3727, 0.3885], ["Ge", 0.8848, 0.1309, 0.3927], ["Si", 0.6244, 0.8847, 0.3891], ["Ge", 0.8823, 0.6182, 0.3881], ["Si", 0.0043, 0.252, 0.3466], ["Ge", 0.2522, 0.003, 0.3454], ["Si", 0.0041, 0.7494, 0.3451], ["Ge", 0.2503, 0.5027, 0.3469], ["Si", 0.5029, 0.2478, 0.3455], ["Ge", 0.7525, 0.0081, 0.3463], ["Si", 0.5067, 0.7529, 0.3467], ["Ge", 0.7466, 0.4994, 0.3459], ["Si", 0.1223, 0.125, 0.3018], ["Ge", 0.3778, 0.375, 0.3018], ["Si", 0.1223, 0.625, 0.3018], ["Ge", 0.3778, 0.875, 0.3018], ["Si", 0.6223, 0.125, 0.3018], ["Ge", 0.8778, 0.375, 0.3018], ["Si", 0.6223, 0.625, 0.3018], ["Ge", 0.8778, 0.875, 0.3018], ["Si", 0.0027, 0.0, 0.2587], ["Ge", 0.2472, 0.25, 0.2587], ["Si", 0.0027, 0.5, 0.2587], ["Ge", 0.2472, 0.75, 0.2587], ["Si", 0.5027, 0.0, 0.2587], ["Ge", 0.7472, 0.25, 0.2587], ["Si", 0.5027, 0.5, 0.2587], ["Ge", 0.7472, 0.75, 0.2587], ["Si", 0.1223, 0.375, 0.2156], ["Ge", 0.3778, 0.125, 0.2156], ["Si", 0.1223, 0.875, 0.2156], ["Ge", 0.3778, 0.625, 0.2156], ["Si", 0.6223, 0.375, 0.2156], ["Ge", 0.8778, 0.125, 0.2156], ["Si", 0.6223, 0.875, 0.2156], ["Ge", 0.8778, 0.625, 0.2156], ["Si", 0.0027, 0.25, 0.1725], ["Ge", 0.2472, 0.0, 0.1725], ["Si", 0.0027, 0.75, 0.1725], ["Ge", 0.2472, 0.5, 0.1725], ["Si", 0.5027, 0.25, 0.1725], ["Ge", 0.7472, 0.0, 0.1725], ["Si", 0.5027, 0.75, 0.1725], ["Ge", 0.7472, 0.5, 0.1725], ["Si", 0.1223, 0.125, 0.1293], ["Ge", 0.3778, 0.375, 0.1293], ["Si", 0.1223, 0.625, 0.1293], ["Ge", 0.3778, 0.875, 0.1293], ["Si", 0.6223, 0.125, 0.1293], ["Ge", 0.8778, 0.375, 0.1293], ["Si", 0.6223, 0.625, 0.1293], ["Ge", 0.8778, 0.875, 0.1293], ["Si", 0.9977, 0.0052, 0.0895], ["Ge", 0.2472, 0.2513, 0.0839], ["Si", 0.0088, 0.4978, 0.0844], ["Ge", 0.2451, 0.7525, 0.0848], ["Si", 0.4961, 0.0093, 0.0855], ["Ge", 0.745, 0.2524, 0.0864], ["Si", 0.495, 0.5112, 0.0875], ["Ge", 0.7493, 0.7501, 0.0866], ["Si", 0.1226, 0.3731, 0.0379], ["Ge", 0.3849, 0.1387, 0.0377], ["Si", 0.1149, 0.8879, 0.0464], ["Ge", 0.3796, 0.6347, 0.0403], ["Si", 0.617, 0.3862, 0.0479], ["Ge", 0.8866, 0.1347, 0.0458], ["Si", 0.618, 0.8802, 0.047], ["Ge", 0.8954, 0.6355, 0.0432], ["Si", 0.0137, 0.2289, 0.9947], ["Ge", 0.2154, 0.0328, 0.0029], ["Si", 0.9864, 0.7872, 0.9985], ["Ge", 0.2763, 0.4836, 0.9976], ["Si", 0.4907, 0.2999, 0.998], ["Ge", 0.7655, 0.9897, 0.0088], ["Si", 0.527, 0.7497, 0.9994], ["Ge", 0.7376, 0.5253, 0.009], ["Mg", 0.1305, 0.2032, 0.8981], ["O", 0.4946, 0.3759, 0.8775], ["O", 0.0481, 0.0115, 0.4782], ["Mg", 0.3391, 0.3219, 0.7564], ["O", 0.0114, 0.268, 0.5237], ["Mg", 0.5402, 0.4718, 0.6259], ["Mg", 0.713, 0.6889, 0.76], ["Mg", 0.6132, 0.4308, 0.919], ["Mg", 0.3112, 0.4702, 0.9073], ["O", 0.2818, 0.006, 0.5376], ["Mg", 0.4209, 0.0822, 0.7711], ["O", 0.7166, 0.509, 0.628], ["Mg", 0.7178, 0.4146, 0.6779], ["O", 0.02, 0.2746, 0.8557], ["Mg", 0.4348, 0.2503, 0.605], ["Mg", 0.9936, 0.9301, 0.8409], ["Mg", 0.0552, 0.5624, 0.6338], ["Mg", 0.2296, 0.0149, 0.5955], ["O", 0.7313, 0.041, 0.9579], ["N", 0.0061, 0.5139, 0.4862], ["O", 0.2275, 0.724, 0.7759], ["O", 0.0027, 0.5269, 0.7968], ["Mg", 0.2527, 0.7518, 0.6215], ["O", 0.7559, 0.5023, 0.9544], ["Mg", 0.4831, 0.7452, 0.8895], ["Mg", 0.7903, 0.3627, 0.7595], ["Mg", 0.751, 0.6785, 0.6186], ["O", 0.2514, 0.2389, 0.8043], ["O", 0.8118, 0.0237, 0.5294], ["Mg", 0.8236, 0.6624, 0.5258], ["O", 0.8231, 0.2752, 0.6654], ["Mg", 0.8832, 0.3862, 0.507], ["Mg", 0.9874, 0.3336, 0.6753], ["Mg", 0.3197, 0.1032, 0.8448], ["Mg", 0.3368, 0.0176, 0.6882], ["O", 0.6404, 0.653, 0.9952], ["N", 0.1069, 0.1269, 0.9715], ["O", 0.7482, 0.3179, 0.899], ["Mg", 0.2967, 0.4992, 0.5823], ["O", 0.8747, 0.947, 0.615], ["Mg", 0.232, 0.7429, 0.9486], ["O", 0.1029, 0.1866, 0.6655], ["O", 0.5856, 0.8641, 0.8571], ["Mg", 0.0915, 0.977, 0.9273], ["N", 0.239, 0.685, 0.6801], ["O", 0.7432, 0.7508, 0.4794], ["O", 0.0817, 0.1144, 0.5822], ["O", 0.8769, 0.8273, 0.8073], ["O", 0.4413, 0.0836, 0.8957], ["Mg", 0.3955, 0.5948, 0.511], ["O", 0.4558, 0.4518, 0.7868], ["Mg", 0.5514, 0.559, 0.8361], ["N", 0.2875, 0.3688, 0.6272], ["Mg", 0.6076, 0.8278, 0.5061], ["Mg", 0.4258, 0.2459, 0.9173], ["Mg", 0.3455, 0.7702, 0.7258], ["Mg", 0.5463, 0.5395, 0.7359], ["Mg", 0.8351, 0.1609, 0.7115], ["O", 0.2333, 0.7319, 0.4871], ["O", 0.7171, 0.1257, 0.8432], ["Mg", 0.0588, 0.4172, 0.7513], ["Mg", 0.3353, 0.9565, 0.9119], ["N", 0.977, 0.2558, 0.7465], ["Mg", 0.3337, 0.8647, 0.5066], ["O", 0.2657, 0.4678, 0.5234], ["Mg", 0.8288, 0.4053, 0.5955], ["N", 0.3946, 0.3646, 0.4474], ["O", 0.8088, 0.7626, 0.9034], ["Mg", 0.0117, 0.0434, 0.6379], ["O", 0.1969, 0.9547, 0.7185], ["Mg", 0.1052, 0.6465, 0.525], ["O", 0.4235, 0.6838, 0.831], ["Mg", 0.8228, 0.9244, 0.9249], ["Mg", 0.5232, 0.9489, 0.6295], ["O", 0.1298, 0.893, 0.6278], ["Mg", 0.7453, 0.2093, 0.9457], ["O", 0.8714, 0.8755, 0.9863], ["Mg", 0.0162, 0.7064, 0.7969], ["O", 0.1956, 0.0445, 0.8842], ["Mg", 0.0741, 0.0977, 0.7229], ["Mg", 0.4499, 0.0606, 0.5377], ["O", 0.9485, 0.995, 0.8947], ["O", 0.7463, 0.291, 0.4868], ["O", 0.5216, 0.7224, 0.7491], ["O", 0.2391, 0.4683, 0.7414], ["O", 0.2719, 0.3013, 0.8935], ["O", 0.4834, 0.232, 0.544], ["Mg", 0.9167, 0.9043, 0.5042], ["Mg", 0.3564, 0.3498, 0.8381], ["O", 0.7774, 0.2393, 0.5764], ["O", 0.3138, 0.7869, 0.8988], ["Mg", 0.7416, 0.9285, 0.5759], ["O", 0.653, 0.0516, 0.6679], ["Mg", 0.8457, 0.2412, 0.853], ["Mg", 0.4916, 0.726, 0.6619], ["O", 0.2335, 0.5662, 0.9517], ["O", 0.7073, 0.6335, 0.8182], ["O", 0.8955, 0.884, 0.4425], ["Mg", 0.9756, 0.6985, 0.8968], ["O", 0.9972, 0.403, 0.616], ["O", 0.4438, 0.8833, 0.691], ["Mg", 0.3078, 0.508, 0.6775], ["O", 0.3579, 0.0917, 0.6304], ["Mg", 0.8799, 0.4178, 0.9223], ["Mg", 0.5202, 0.7137, 0.5742], ["Mg", 0.6196, 0.2877, 0.8455], ["Mg", 0.1953, 0.9125, 0.7781], ["O", 0.5704, 0.2972, 0.645], ["O", 0.7617, 0.8242, 0.723], ["O", 0.0241, 0.5036, 0.6971], ["Mg", 0.3766, 0.3287, 0.5086], ["O", 0.4162, 0.8031, 0.6115], ["O", 0.9679, 0.7651, 0.5388], ["N", 0.7393, 0.5235, 0.7289], ["O", 0.4593, 0.7552, 0.5204], ["Mg", 0.5581, 0.1888, 0.6965], ["O", 0.2428, 0.9231, 0.9626], ["Mg", 0.2772, 0.2338, 0.6687], ["N", 0.4805, 0.5327, 0.5705], ["Mg", 0.4869, 0.8366, 0.8041], ["Mg", 0.5953, 0.886, 0.7215], ["O", 0.9173, 0.2856, 0.9616], ["O", 0.5113, 0.7934, 0.9526], ["Mg", 0.6178, 0.4756, 0.5323], ["O", 0.9481, 0.5276, 0.8824], ["Mg", 0.0794, 0.4518, 0.8481], ["O", 0.0072, 0.7449, 0.7331], ["Mg", 0.7423, 0.7866, 0.8459], ["Mg", 0.8396, 0.5196, 0.8289], ["Mg", 0.7077, 0.1865, 0.6287], ["O", 0.5689, 0.9784, 0.771], ["N", 0.3821, 0.1799, 0.7183], ["O", 0.5393, 0.5253, 0.4788], ["Mg", 0.9878, 0.8085, 0.5989], ["O", 0.5861, 0.012, 0.5726], ["O", 0.0493, 0.7611, 0.9532], ["Mg", 0.1202, 0.2834, 0.6048], ["Mg", 0.6528, 0.1229, 0.7866], ["Mg", 0.1082, 0.829, 0.6871], ["Mg", 0.6912, 0.6689, 0.9338], ["O", 0.3414, 0.9594, 0.8061], ["Mg", 0.1405, 0.1162, 0.5162], ["Mg", 0.0738, 0.1935, 0.8018], ["O", 0.6474, 0.8032, 0.6445], ["O", 0.4939, 0.1793, 0.8175], ["O", 0.4819, 0.962, 0.4813], ["Mg", 0.1409, 0.6213, 0.7273], ["O", 0.6998, 0.7555, 0.5614], ["O", 0.9301, 0.0076, 0.6993], ["O", 0.0524, 0.0143, 0.7891], ["O", 0.2486, 0.5156, 0.8489], ["Mg", 0.3234, 0.5711, 0.7923], ["O", 0.0786, 0.7674, 0.8517], ["O", 0.5771, 0.5947, 0.8976], ["O", 0.2321, 0.2351, 0.4838], ["O", 0.5775, 0.2621, 0.9587], ["Mg", 0.2509, 0.7203, 0.8481], ["Mg", 0.9186, 0.1496, 0.5555], ["Mg", 0.5716, 0.0376, 0.8592], ["O", 0.1258, 0.6262, 0.421], ["Mg", 0.8886, 0.6278, 0.7006], ["Mg", 0.1282, 0.3794, 0.5008], ["O", 0.4815, 0.5496, 0.6784], ["O", 0.6266, 0.1176, 0.4544], ["O", 0.7899, 0.496, 0.5424], ["O", 0.9229, 0.6892, 0.6402], ["Mg", 0.6821, 0.1632, 0.5302], ["N", 0.3889, 0.3861, 0.9725], ["Mg", 0.7834, 0.9136, 0.6678], ["O", 0.6896, 0.2229, 0.7392], ["O", 0.1635, 0.6332, 0.5867], ["O", 0.761, 0.3663, 0.8183], ["Mg", 0.9067, 0.8901, 0.7499]]}, "structure_after_r2scan": {"lattice_angstrom": [[11.106, 0.0, 0.0], [0.0, 11.106, 0.0], [0.0, 0.0, 32.198]], "sites_fractional": [["Si", 0.9942, 0.9792, 0.4294], ["Ge", 0.2739, 0.2613, 0.428], ["Si", 0.0211, 0.516, 0.4319], ["Ge", 0.2294, 0.7236, 0.4286], ["Si", 0.5236, 0.0147, 0.4332], ["Ge", 0.7312, 0.2259, 0.4306], ["Si", 0.4941, 0.463, 0.4379], ["Ge", 0.7698, 0.769, 0.4245], ["Si", 0.1215, 0.3696, 0.3893], ["Ge", 0.3826, 0.1153, 0.3885], ["Si", 0.1281, 0.8749, 0.3866], ["Ge", 0.3947, 0.6163, 0.3937], ["Si", 0.6228, 0.371, 0.3895], ["Ge", 0.8848, 0.124, 0.3897], ["Si", 0.622, 0.8797, 0.3872], ["Ge", 0.8761, 0.6134, 0.3875], ["Si", 0.0032, 0.2496, 0.3451], ["Ge", 0.2497, 0.9997, 0.3442], ["Si", 0.0009, 0.7468, 0.3451], ["Ge", 0.2506, 0.5008, 0.3473], ["Si", 0.502, 0.248, 0.3453], ["Ge", 0.7503, 0.0035, 0.3448], ["Si", 0.5019, 0.7483, 0.3462], ["Ge", 0.7432, 0.4956, 0.3447], ["Si", 0.1223, 0.125, 0.3018], ["Ge", 0.3778, 0.375, 0.3018], ["Si", 0.1223, 0.625, 0.3018], ["Ge", 0.3778, 0.875, 0.3018], ["Si", 0.6223, 0.125, 0.3018], ["Ge", 0.8778, 0.375, 0.3018], ["Si", 0.6223, 0.625, 0.3018], ["Ge", 0.8778, 0.875, 0.3018], ["Si", 0.0027, 0.0, 0.2587], ["Ge", 0.2472, 0.25, 0.2587], ["Si", 0.0027, 0.5, 0.2587], ["Ge", 0.2472, 0.75, 0.2587], ["Si", 0.5027, 0.0, 0.2587], ["Ge", 0.7472, 0.25, 0.2587], ["Si", 0.5027, 0.5, 0.2587], ["Ge", 0.7472, 0.75, 0.2587], ["Si", 0.1223, 0.375, 0.2156], ["Ge", 0.3778, 0.125, 0.2156], ["Si", 0.1223, 0.875, 0.2156], ["Ge", 0.3778, 0.625, 0.2156], ["Si", 0.6223, 0.375, 0.2156], ["Ge", 0.8778, 0.125, 0.2156], ["Si", 0.6223, 0.875, 0.2156], ["Ge", 0.8778, 0.625, 0.2156], ["Si", 0.0027, 0.25, 0.1725], ["Ge", 0.2472, 0.0, 0.1725], ["Si", 0.0027, 0.75, 0.1725], ["Ge", 0.2472, 0.5, 0.1725], ["Si", 0.5027, 0.25, 0.1725], ["Ge", 0.7472, 0.0, 0.1725], ["Si", 0.5027, 0.75, 0.1725], ["Ge", 0.7472, 0.5, 0.1725], ["Si", 0.1223, 0.125, 0.1293], ["Ge", 0.3778, 0.375, 0.1293], ["Si", 0.1223, 0.625, 0.1293], ["Ge", 0.3778, 0.875, 0.1293], ["Si", 0.6223, 0.125, 0.1293], ["Ge", 0.8778, 0.375, 0.1293], ["Si", 0.6223, 0.625, 0.1293], ["Ge", 0.8778, 0.875, 0.1293], ["Si", 0.997, 0.0034, 0.089], ["Ge", 0.2473, 0.249, 0.0836], ["Si", 0.0076, 0.4966, 0.0844], ["Ge", 0.2441, 0.7529, 0.0848], ["Si", 0.4951, 0.0082, 0.0849], ["Ge", 0.7446, 0.2515, 0.0863], ["Si", 0.4964, 0.5088, 0.0869], ["Ge", 0.7487, 0.7489, 0.086], ["Si", 0.1184, 0.3671, 0.038], ["Ge", 0.3802, 0.1338, 0.0354], ["Si", 0.1106, 0.8828, 0.045], ["Ge", 0.3771, 0.6328, 0.0399], ["Si", 0.6127, 0.3784, 0.0459], ["Ge", 0.8823, 0.1302, 0.0448], ["Si", 0.6138, 0.8762, 0.0458], ["Ge", 0.8901, 0.6285, 0.0416], ["Si", 0.0095, 0.2224, 0.9938], ["Ge", 0.2078, 0.0266, 0.0004], ["Si", 0.9781, 0.7818, 0.9974], ["Ge", 0.2702, 0.4796, 0.9993], ["Si", 0.4825, 0.2965, 0.9955], ["Ge", 0.7604, 0.9845, 0.0077], ["Si", 0.5254, 0.7433, 0.9979], ["Ge", 0.7322, 0.517, 0.0072], ["Mg", 0.1227, 0.1907, 0.8952], ["O", 0.4876, 0.3514, 0.8705], ["O", 0.0311, 0.0081, 0.4774], ["Mg", 0.3207, 0.2906, 0.7558], ["O", 0.0153, 0.2641, 0.5297], ["Mg", 0.5119, 0.4482, 0.6249], ["Mg", 0.6859, 0.65, 0.7569], ["Mg", 0.6063, 0.4086, 0.9138], ["Mg", 0.292, 0.4584, 0.9112], ["O", 0.2725, 0.9891, 0.5337], ["Mg", 0.4147, 0.0428, 0.7646], ["O", 0.689, 0.4773, 0.6215], ["Mg", 0.696, 0.3858, 0.6732], ["O", 0.0051, 0.2603, 0.8539], ["Mg", 0.4144, 0.2212, 0.6039], ["Mg", 0.9764, 0.9116, 0.8374], ["Mg", 0.025, 0.5332, 0.6305], ["Mg", 0.2301, 0.9644, 0.5927], ["O", 0.7234, 0.0335, 0.9565], ["N", 0.0061, 0.4994, 0.4832], ["O", 0.2044, 0.6962, 0.7722], ["O", 0.9835, 0.5052, 0.7938], ["Mg", 0.2124, 0.7223, 0.6168], ["O", 0.7451, 0.4912, 0.9524], ["Mg", 0.4689, 0.7264, 0.8872], ["Mg", 0.7701, 0.335, 0.7564], ["Mg", 0.7163, 0.6509, 0.6178], ["O", 0.2356, 0.2221, 0.8055], ["O", 0.789, 0.0044, 0.5266], ["Mg", 0.8168, 0.649, 0.5221], ["O", 0.8039, 0.2474, 0.6631], ["Mg", 0.8839, 0.377, 0.506], ["Mg", 0.9709, 0.3027, 0.6716], ["Mg", 0.3113, 0.0795, 0.8386], ["Mg", 0.3103, 0.989, 0.6862], ["O", 0.6386, 0.6475, 0.9945], ["N", 0.0991, 0.1197, 0.9691], ["O", 0.7463, 0.3026, 0.8984], ["Mg", 0.2771, 0.4805, 0.5816], ["O", 0.8506, 0.9218, 0.6134], ["Mg", 0.22, 0.7349, 0.949], ["O", 0.0788, 0.15, 0.665], ["O", 0.5696, 0.8436, 0.8532], ["Mg", 0.0796, 0.9663, 0.9247], ["N", 0.2221, 0.6559, 0.6756], ["O", 0.7364, 0.7513, 0.4782], ["O", 0.0662, 0.0817, 0.5778], ["O", 0.8602, 0.8064, 0.8034], ["O", 0.4301, 0.0673, 0.892], ["Mg", 0.3872, 0.5816, 0.5144], ["O", 0.4343, 0.4231, 0.7851], ["Mg", 0.5325, 0.5325, 0.8354], ["N", 0.2656, 0.3382, 0.6222], ["Mg", 0.5954, 0.8265, 0.5056], ["Mg", 0.419, 0.229, 0.9134], ["Mg", 0.3223, 0.7406, 0.7242], ["Mg", 0.5201, 0.5045, 0.7325], ["Mg", 0.8208, 0.1389, 0.7105], ["O", 0.2164, 0.7226, 0.4849], ["O", 0.7068, 0.1026, 0.8382], ["Mg", 0.0361, 0.3923, 0.7486], ["Mg", 0.3225, 0.9423, 0.9086], ["N", 0.9564, 0.2308, 0.7449], ["Mg", 0.3242, 0.8495, 0.5028], ["O", 0.2686, 0.447, 0.5221], ["Mg", 0.8104, 0.382, 0.5911], ["N", 0.3964, 0.3529, 0.4461], ["O", 0.7911, 0.7487, 0.901], ["Mg", 0.9985, 0.0169, 0.6323], ["O", 0.1724, 0.9248, 0.7164], ["Mg", 0.0888, 0.6361, 0.5218], ["O", 0.4054, 0.6594, 0.8292], ["Mg", 0.8089, 0.9104, 0.9235], ["Mg", 0.4906, 0.9273, 0.6284], ["O", 0.0993, 0.8624, 0.6254], ["Mg", 0.7389, 0.203, 0.9468], ["O", 0.8635, 0.8692, 0.9848], ["Mg", 0.003, 0.6841, 0.794], ["O", 0.1858, 0.0312, 0.8809], ["Mg", 0.0488, 0.0656, 0.7235], ["Mg", 0.4402, 0.0382, 0.5341], ["O", 0.9365, 0.9727, 0.8921], ["O", 0.7688, 0.2665, 0.4818], ["O", 0.4965, 0.6854, 0.7471], ["O", 0.2178, 0.439, 0.7383], ["O", 0.2613, 0.2925, 0.8955], ["O", 0.4814, 0.2047, 0.5429], ["Mg", 0.8997, 0.8908, 0.5009], ["Mg", 0.3274, 0.3416, 0.8393], ["O", 0.7627, 0.2155, 0.5724], ["O", 0.3007, 0.7697, 0.8977], ["Mg", 0.7227, 0.9045, 0.5731], ["O", 0.627, 0.0244, 0.6585], ["Mg", 0.8272, 0.2249, 0.8515], ["Mg", 0.4314, 0.6904, 0.6533], ["O", 0.2176, 0.5599, 0.9537], ["O", 0.6883, 0.6106, 0.816], ["O", 0.8913, 0.8747, 0.4386], ["Mg", 0.9597, 0.6881, 0.895], ["O", 0.9744, 0.3737, 0.6136], ["O", 0.4145, 0.8515, 0.6876], ["Mg", 0.2804, 0.4725, 0.6759], ["O", 0.3424, 0.064, 0.6281], ["Mg", 0.8715, 0.4069, 0.9211], ["Mg", 0.4972, 0.7389, 0.5749], ["Mg", 0.5927, 0.2628, 0.8316], ["Mg", 0.1772, 0.8876, 0.7765], ["O", 0.5508, 0.2715, 0.6424], ["O", 0.7387, 0.7758, 0.7143], ["O", 0.0022, 0.4774, 0.6935], ["Mg", 0.3811, 0.3122, 0.5072], ["O", 0.3547, 0.8121, 0.6041], ["O", 0.9548, 0.7538, 0.5355], ["N", 0.7141, 0.4912, 0.7245], ["O", 0.4506, 0.7419, 0.5156], ["Mg", 0.5381, 0.1583, 0.6929], ["O", 0.2343, 0.9149, 0.9602], ["Mg", 0.2497, 0.2022, 0.6645], ["N", 0.4531, 0.5502, 0.5767], ["Mg", 0.4719, 0.8081, 0.8011], ["Mg", 0.5679, 0.8298, 0.7149], ["O", 0.9114, 0.2796, 0.9616], ["O", 0.5098, 0.7791, 0.9499], ["Mg", 0.612, 0.5243, 0.5432], ["O", 0.9322, 0.5168, 0.8798], ["Mg", 0.0596, 0.4372, 0.8459], ["O", 0.9859, 0.7166, 0.7289], ["Mg", 0.7265, 0.7653, 0.8429], ["Mg", 0.8218, 0.4986, 0.8269], ["Mg", 0.6918, 0.1656, 0.6254], ["O", 0.5597, 0.9355, 0.7625], ["N", 0.3609, 0.1502, 0.7151], ["O", 0.5349, 0.5085, 0.4844], ["Mg", 0.957, 0.7827, 0.597], ["O", 0.5536, 0.9378, 0.564], ["O", 0.0374, 0.7542, 0.9515], ["Mg", 0.0954, 0.2636, 0.5927], ["Mg", 0.646, 0.0743, 0.7821], ["Mg", 0.0882, 0.8013, 0.6849], ["Mg", 0.6736, 0.654, 0.9319], ["O", 0.3287, 0.9292, 0.8011], ["Mg", 0.1383, 0.0979, 0.5158], ["Mg", 0.0585, 0.1749, 0.8009], ["O", 0.5924, 0.7678, 0.6364], ["O", 0.484, 0.1343, 0.8108], ["O", 0.4727, 0.9546, 0.4763], ["Mg", 0.1198, 0.593, 0.7236], ["O", 0.687, 0.7182, 0.5585], ["O", 0.8974, 0.9789, 0.7004], ["O", 0.0445, 0.9983, 0.7883], ["O", 0.2287, 0.4993, 0.8485], ["Mg", 0.306, 0.5497, 0.7898], ["O", 0.0635, 0.7491, 0.8484], ["O", 0.5604, 0.5738, 0.896], ["O", 0.2274, 0.2208, 0.4815], ["O", 0.5653, 0.2551, 0.9553], ["Mg", 0.2346, 0.6966, 0.8481], ["Mg", 0.9055, 0.1291, 0.5503], ["Mg", 0.5625, 0.0176, 0.858], ["O", 0.1148, 0.62, 0.4177], ["Mg", 0.8626, 0.6032, 0.6977], ["Mg", 0.1294, 0.3664, 0.4995], ["O", 0.4511, 0.5171, 0.6768], ["O", 0.6225, 0.1131, 0.451], ["O", 0.7844, 0.4827, 0.5394], ["O", 0.8919, 0.6589, 0.6362], ["Mg", 0.6736, 0.1614, 0.5218], ["N", 0.3811, 0.3859, 0.9717], ["Mg", 0.7604, 0.8973, 0.6656], ["O", 0.6699, 0.1879, 0.7369], ["O", 0.1324, 0.6021, 0.5827], ["O", 0.7425, 0.3468, 0.8151], ["Mg", 0.8742, 0.8516, 0.7446]]}, "definitions": "The barrier for holes is the channel's valence edge less the insulator's, and that for electrons is the insulator's conduction edge less the channel's. By our own rule, the glass's valence edge passes over one filled level for every 20 anions, which in oxides usually puts it 0.2 to 0.7 eV under the highest, and with nitrogen can put it further. Its conduction edge passes over up to as many empty levels that are spread over fewer than ten atoms.", "run_times": ["r²SCAN and HSE06 on the channel's crystal in our DFT code (8 atoms): 40 s on 16 vCPUs (AMD EPYC).", "melt, quench and vibrations of the glass with PET-MAD, 6 runs (133 atoms): 2,557 to 3,021 s each on 4 vCPUs (AMD EPYC).", "r²SCAN relaxation of the glass in our DFT code, 6 runs (133 atoms): 213 to 528 s each on 16 vCPUs (AMD EPYC).", "levels of the glass in our DFT code, once with HSE06 and twice with dielectric-dependent PBE0, 6 runs (133 atoms): 305 to 602 s each on 16 vCPUs (AMD EPYC).", "melt and quench of the insulator on the channel with PET-MAD, 10 runs (261 atoms): 1,072 to 2,346 s each on 16 vCPUs (AMD EPYC, Intel Xeon).", "r²SCAN relaxation of the stack in our DFT code, 10 runs (261 atoms): 134 to 624 s each on 16 vCPUs (AMD EPYC, Intel Xeon)."]}